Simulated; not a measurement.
{"formula": "CeFe9Si4", "space_group": "I4/mcm", "property": "Bader charges", "method": {"name": "r²SCAN, with Bader's analysis of the density", "program": "our DFT code", "known_error": "In our tests on over 100 crystals, our DFT code's and VASP's mean charges of an element differed by 0.01 e in the median, and by about 0.3 e at most, in perchlorates, where our DFT code's match a calculation with all the electrons."}, "notes": ["Sites are numbered by element in the order of the structure's list, and are given only where an element's atoms differ by 0.05 e or more.", "A Bader charge is not an oxidation state: in a salt it's usually smaller, and in an alloy it also counts how the atoms share the space.", "Our own script averages the atoms' charges, and gives any maximum of the density on a bond between two like atoms of a non-metal or metalloid to those atoms.", "Electrons between the atoms, as in an electride, count as an atom's unless the density has a maximum there.", "The remaining notes are on the crystal's structure and ground state.", "r²SCAN leaves the 4f electron of trivalent Ce at the Fermi level, which can make an insulator a metal. A partly filled 4f shell has several states in r²SCAN, and a calculation can end in one that is up to 0.1 eV per atom above the lowest. r²SCAN puts the magnetic metals Cr, Fe and Co too low in energy beside many of their compounds, so one that has been made can seem unstable, most of all where that element is among its competing phases.", "r²SCAN can give a metal moments that are too large, or that the real one lacks, and can choose the wrong order."], "structure": {"cell": {"a": 8.008, "c": 11.554}, "sites": [["Ce", "4a", 0, 0, 0.25], ["Fe", "4d", 0, 0.5, 0], ["Fe", "16k", 0.0634, 0.2011, 0], ["Fe", "16l", 0.1152, 0.6152, 0.3216], ["Si", "16l", 0.1788, 0.6788, 0.1203]], "relaxed_in": "r²SCAN", "starting_structure": "a calculated one from the Materials Project"}, "values": {"mean_charges_e": {"Ce": 1.55, "Fe": 0.0, "Si": -0.39}, "charges_of_unlike_sites_e": {"Fe1": -0.06, "Fe2": 0.0, "Fe3": 0.02}, "mean_basin_volumes_Å3": {"Ce": 19.7, "Fe": 11.8, "Si": 14.8}}, "ground_state": {"method": "r²SCAN", "program": "our DFT code", "energy_above_hull_meV_per_atom": 19, "magnetic_order": "ferrimagnetic"}, "run_times": {"this_property": ["Our DFT code, r²SCAN single point with Bader charges (28 atoms, 6×6×6 k-mesh, spin-polarised): 77 s on 16 vCPUs (AMD EPYC)."]}}